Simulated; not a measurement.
{"formula": "ZnS", "space_group": "P3m1", "property": "large polarons", "method": {"name": "r²SCAN, by Fröhlich's model and Feynman's solution of it, from the band masses, the Born charges and the vibrations at Γ", "program": "dft", "known_error": "In our tests on six simple semiconductors and halides, the electrons' coupling lay within 20% of the value that follows from measurements in five (listed by Devreese, arXiv:cond-mat/0004497) and was half of it in CuCl (whose measured phonon we took from memory), and holes, edges of d or f bands and compounds of Pb, Bi or Po weren't tested."}, "notes": ["Masses are in electron masses, at the polar phonons' energy from each band edge, and α is the Fröhlich coupling. The model leaves out short-range forces, which can trap a carrier whatever its α.", "The remaining notes are on the crystal's structure and ground state.", "The gap in r²SCAN is typically 20 to 30% too narrow, by our tests."], "structure": {"cell": {"a": 3.809, "c": 43.626}, "sites": [["Zn", "1a", 0, 0, 0], ["Zn", "1a", 0, 0, 0.143], ["Zn", "1a", 0, 0, 0.286], ["Zn", "1a", 0, 0, 0.5715], ["Zn", "1a", 0, 0, 0.7144], ["Zn", "1b", "1/3", "2/3", 0.0714], ["Zn", "1b", "1/3", "2/3", 0.2145], ["Zn", "1b", "1/3", "2/3", 0.4287], ["Zn", "1b", "1/3", "2/3", 0.643], ["Zn", "1b", "1/3", "2/3", 0.8572], ["Zn", "1c", "2/3", "1/3", 0.3573], ["Zn", "1c", "2/3", "1/3", 0.5002], ["Zn", "1c", "2/3", "1/3", 0.7858], ["Zn", "1c", "2/3", "1/3", 0.9287], ["S", "1a", 0, 0, 0.0535], ["S", "1a", 0, 0, 0.1966], ["S", "1a", 0, 0, 0.3395], ["S", "1a", 0, 0, 0.625], ["S", "1a", 0, 0, 0.7679], ["S", "1b", "1/3", "2/3", 0.125], ["S", "1b", "1/3", "2/3", 0.2681], ["S", "1b", "1/3", "2/3", 0.4823], ["S", "1b", "1/3", "2/3", 0.6966], ["S", "1b", "1/3", "2/3", 0.9108], ["S", "1c", "2/3", "1/3", 0.4108], ["S", "1c", "2/3", "1/3", 0.5537], ["S", "1c", "2/3", "1/3", 0.8393], ["S", "1c", "2/3", "1/3", 0.9822]], "relaxed_in": "r²SCAN", "starting_structure": "a calculated one from the Materials Project"}, "values": {"electron_frohlich_coupling": 0.527, "electron_polaron_binding_meV": 22, "electron_polaron_mass_m_e": 0.22, "hole_frohlich_coupling": null, "hole_polaron_binding_meV": null, "hole_polaron_mass_m_e": null, "mean_longitudinal_polar_phonon_meV": 42}, "ground_state": {"method": "r²SCAN", "program": "dft", "energy_above_hull_meV_per_atom": 0, "magnetic_order": "none"}, "notes_on_the_results": {"notes": ["ε∞ is 5.42 and ε₀ is 8.49, and 1/ε∞ − 1/ε₀, as a mean over directions, is 0.0668. The longitudinal polar modes that screen most lie at about 42 meV.", "Electrons, at Γ: the conductivity mass is 0.20, and α uses ⟨√m⟩² = 0.19. Summed over the polar modes, α is 0.53, and with a mean phonon of 42 meV the length √(ħ/2mω) is 21.5 Å. The polaron is bound by 22.5 meV, and its mass is 0.22.", "Holes, at Γ: the conductivity mass is 1.3, and α uses ⟨√m⟩² = 0.97, over 3 bands. Summed over the polar modes, α is 1.18, and with a mean phonon of 42 meV the length √(ħ/2mω) is 9.6 Å. The polaron is bound by 50.8 meV, and its mass is 1.7. With the band's anisotropy, the coupling adds to the polaron's mass, to first order, as α = 1.39 would in a round band. By direction and band, the masses run from about 0.16 to 9.8 or more, so one mass stands for them only roughly. None of these numbers for the holes counts as a value, since in some directions their band turns back short of the energy at which its mass is fitted, so that the fitted masses jump from one direction to the next.", "Each band within 0.12 eV of an edge is calculated out to 0.4 Å⁻¹ from it, and interpolated smoothly between the calculated directions. The conductivity mass is from the carriers' mean squared speed in those bands, by Boltzmann's weights. Their kT is set to two fifths of the phonons' energy, so that a parabolic band's current would be carried at that energy.", "For the coupling and the range of masses, a band is taken as a parabola in each direction, which understates α and the polaron's mass where it flattens further out. Where it doesn't reach the phonons' energy, the parabola is fitted where it comes nearest to that, and is rough. In the coupling, a split-off band counts by its Boltzmann factor at 300 K, or is left out if it's over 0.04 eV away and flat in some direction. A polaron's mass is the conductivity mass times the factor that Feynman's whole solution gives for the ellipsoid that best fits its band."]}, "run_times": {"this_property": ["r²SCAN DFPT Γ-point phonons, permittivity and Born charges with their ground state (28 atoms, 49 k-points, 144-point k-mesh for the field's response in a reduced basis): 22 min on 16 vCPUs (AMD EPYC).", "r²SCAN single point with band energies (28 atoms, 36 k-points, bands at 56 k-points): 34 s on 16 vCPUs (AMD EPYC).", "Together these used 5.9 vCPU-hours."]}}